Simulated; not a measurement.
{"material": "amorphous SiO₂/largely crystalline HfO₂ with an oxide layer of 50% Ga and 50% Zr", "family": "dipole layers between amorphous silica and largely crystalline hafnia", "design": {"dopant": "Zr", "codopant": "Ga", "share": 50}, "added_cations_1e14_per_cm2": {"Ga": 3.63, "Zr": 3.63}, "method": "Learned potentials made this structure. NEP89 quenched the two films, and PET-MAD relaxed them, and then, with every mass set to 25 u, melted the middle of the stack at 5000 K, held it at 3200 K for 4.5 ps, cooled it to 1400 K in 9 ps and then to 100 K, and relaxed it. r²SCAN at 500 eV (PAW, Γ point, dipole correction) then relaxed it for up to 12 steps, towards 0.12 eV/Å. Atoms tagged 0 stayed where the potentials put them, and those tagged 2 moved as one body. The undoped stacks' and crystalline oxides' values were calculated beforehand in the DFT code, with the same PAW files. A threshold shift is the vacuum step of a blank, which is the same stack with a layer of HfO₂, less this stack's.", "check_against_measurements": "This method missed its check: for six elements, differences between mean shifts were 0.32 V off, where 0.25 was allowed and predicting no change gives 0.44. That supports a large change's direction, and not its size. The other quantities are unchecked. No measured shift was compared for Ga. No measured shift was compared for Zr.", "limits": "There is no silicon channel, gate metal or fixed charge, and the layer was put at the interface by hand. The potentials have no explicit long-range electrostatics. PET-MAD's energies favour large dipoles more than r²SCAN's do, so it probably exaggerates differences between layers. The slab's free faces can set its gap. The melt's height is fixed by an assumed volume for each oxide, which the added thickness mostly repeats.", "note": "This is one small glass. Its step scatters from glass to glass by 0.6 to 1.2 V, depending on the layer, so only the mean of many is a prediction. A state's shares are as the DFT code divides it among the atoms, and another division would give other shares.", "zero_of_the_shifts": "The blank only adds HfO₂ to HfO₂, which should shift nothing, yet its vacuum step lies 0.26 ± 0.05 V from that of the stack with no layer, for an unknown cause. So the zero of these shifts is unsure by about that much, and those from the blank were mostly more negative than the measured ones.", "threshold_shift_of_all_cells_V": {"mean": 0.006, "standard_error": 0.062, "cells": 125, "mean_from_the_stack_with_no_layer": 0.278}, "r2SCAN": {"vacuum_step_hafnia_less_silica_eV": -1.475, "slab_gap_eV": 3.895, "highest_filled_state_shares": {"O": 0.96, "Si": 0.01, "Hf": 0.02, "Zr": 0.0, "Ga": 0.02}, "lowest_empty_state_shares": {"O": 0.33, "Si": 0.0, "Hf": 0.12, "Zr": 0.53, "Ga": 0.03}, "threshold_shift_V": 0.304, "largest_force_left_eV_per_angstrom": 0.133, "dopants": {"Ga": {"effective_coordination_number": 4.08, "oxygen_bond_angstrom": 1.879, "share_of_its_oxygens_on_Si": 0.21, "share_of_its_oxygens_on_Hf": 0.71}, "Zr": {"effective_coordination_number": 4.84, "oxygen_bond_angstrom": 2.077, "share_of_its_oxygens_on_Si": 0.26, "share_of_its_oxygens_on_Hf": 0.68}}, "Si_O_Si_bridges": 43, "oxygens_on_one_Si": 10, "O_O_bonds": 0}, "structure_from_the_learned_potentials": {"cell_angstrom": [10.5, 10.5, 29.0], "elements": "O O O O O Si Si O O O O O O O Si O O Si O O O Si Si Si Si O O Si O O O Si O Si O O O O O O O Si O O O Si O Si O O Si Si O O Si O Si O O Si Si O O O Si O Si O O Si O Si Hf Hf Hf Hf Hf O O O O Hf O O Hf O Hf Hf Hf O O O O Hf O Hf O O O O O O O O O O O O O O O Hf Hf O Hf O Hf O O O Hf O Hf O O O O Hf O Hf O Hf Hf Hf O O O O O O O O O Hf O O Zr Ga O Zr O Zr O O Ga Ga O O Zr O Ga O O O O O", "tags": "1110111100111110000111101000101100000110110110000100000100101100011000012121212121222121221112221112222122112112122122121111221111112122122122111111111111111111111111", "positions_angstrom": [[1.946, 1.169, 17.08], [6.089, 0.372, 13.475], [2.03, 4.71, 10.104], [6.349, 4.383, 5.789], [6.768, 9.103, 9.112], [7.342, 0.331, 14.479], [2.426, 4.118, 11.552], [7.214, 8.252, 11.549], [3.03, 7.819, 6.141], [0.044, 4.913, 8.519], [10.373, 0.456, 9.765], [6.362, 5.328, 11.709], [7.929, 0.412, 10.649], [5.506, 7.476, 15.524], [4.991, 1.515, 13.145], [4.617, 9.996, 6.309], [5.6, 1.878, 5.795], [1.66, 4.864, 8.576], [2.139, 3.711, 7.543], [10.476, 9.008, 12.496], [8.711, 6.349, 11.756], [5.581, 3.909, 11.549], [2.484, 9.068, 9.486], [7.954, 4.515, 6.053], [7.259, 6.522, 11.088], [3.749, 8.804, 8.49], [10.024, 2.492, 7.475], [2.183, 3.877, 5.922], [6.015, 3.073, 10.2], [4.959, 3.397, 7.868], [2.389, 8.119, 10.794], [7.816, 3.269, 15.201], [3.728, 3.622, 5.492], [8.817, 10.15, 6.189], [9.662, 0.844, 5.457], [1.021, 2.878, 5.327], [1.15, 9.013, 8.488], [5.806, 2.863, 12.764], [6.771, 6.566, 9.536], [2.187, 6.271, 7.98], [1.744, 4.914, 12.771], [3.029, 1.37, 10.84], [5.723, 0.973, 8.268], [9.216, 8.669, 9.944], [2.416, 0.025, 10.219], [6.803, 7.678, 8.34], [1.872, 5.429, 5.514], [10.202, 9.527, 8.972], [5.679, 7.827, 7.171], [4.226, 0.947, 11.84], [5.149, 3.364, 6.24], [10.038, 2.383, 5.847], [9.385, 9.998, 7.69], [8.171, 4.303, 7.668], [5.798, 0.552, 6.686], [3.689, 2.067, 9.555], [9.48, 3.697, 8.416], [8.848, 3.365, 5.307], [9.775, 1.563, 12.065], [4.233, 8.568, 6.976], [7.756, 9.333, 10.36], [9.123, 2.856, 9.799], [7.244, 10.468, 6.306], [8.555, 5.945, 5.536], [9.135, 7.288, 6.256], [2.078, 2.505, 11.523], [5.172, 2.324, 9.022], [8.223, 7.359, 7.615], [0.26, 7.228, 6.433], [1.817, 6.752, 6.469], [8.934, 8.699, 5.454], [9.304, 1.393, 10.545], [0.967, 1.28, 23.257], [7.87, 2.931, 18.327], [3.562, 3.03, 22.172], [10.332, 8.292, 19.368], [8.81, 6.53, 22.149], [6.769, 1.561, 19.207], [2.445, 4.779, 21.876], [9.042, 4.805, 18.259], [7.69, 4.781, 21.864], [2.38, 0.781, 15.11], [4.932, 3.034, 23.646], [7.375, 10.024, 23.682], [6.227, 1.279, 23.268], [1.178, 10.14, 19.451], [3.563, 6.532, 22.169], [9.647, 5.843, 16.373], [8.808, 10.03, 22.148], [2.119, 3.028, 23.693], [0.821, 4.46, 17.287], [1.129, 2.841, 19.644], [4.55, 0.326, 17.771], [6.227, 4.78, 23.266], [10.177, 3.03, 23.624], [0.971, 4.778, 23.259], [4.248, 5.403, 17.61], [9.308, 3.878, 15.607], [7.009, 2.859, 16.54], [4.972, 1.286, 21.687], [4.972, 8.28, 21.685], [7.376, 6.53, 23.68], [2.118, 6.53, 23.686], [3.813, 8.158, 17.96], [7.691, 8.28, 21.861], [10.219, 1.284, 21.667], [3.928, 9.982, 20.028], [6.63, 4.492, 18.744], [10.22, 8.284, 21.669], [9.202, 9.947, 19.927], [6.176, 6.542, 19.987], [6.228, 8.278, 23.264], [7.669, 6.465, 18.584], [7.375, 3.031, 23.682], [0.971, 8.281, 23.256], [1.073, 6.322, 19.313], [3.56, 10.033, 22.168], [4.931, 10.033, 23.64], [9.402, 7.458, 17.736], [2.116, 10.031, 23.69], [2.615, 10.01, 18.032], [9.024, 6.74, 20.086], [4.926, 1.276, 19.516], [9.062, 2.969, 20.081], [10.178, 6.531, 23.623], [4.931, 6.532, 23.645], [0.675, 1.948, 14.863], [4.986, 8.11, 19.619], [0.602, 9.834, 15.213], [4.894, 4.901, 19.534], [3.644, 6.537, 19.984], [0.107, 4.501, 19.516], [8.808, 3.031, 22.149], [10.424, 1.238, 19.569], [2.444, 1.282, 21.874], [10.219, 4.778, 21.671], [1.852, 0.128, 13.122], [2.446, 8.284, 21.876], [4.97, 4.785, 21.686], [9.663, 1.926, 17.743], [10.175, 10.036, 23.622], [7.691, 1.28, 21.871], [9.587, 6.877, 14.646], [10.319, 0.457, 13.608], [4.081, 3.054, 19.894], [2.28, 7.775, 13.756], [2.427, 6.489, 17.832], [1.854, 8.895, 12.352], [1.366, 8.361, 17.662], [5.386, 9.112, 16.581], [7.589, 6.021, 16.588], [5.617, 5.5, 15.726], [6.925, 4.429, 14.544], [1.603, 6.506, 15.858], [2.485, 5.947, 14.065], [1.617, 8.366, 15.481], [6.82, 10.285, 15.883], [8.147, 1.783, 14.49], [9.02, 7.85, 13.085], [3.994, 1.689, 14.403], [0.278, 2.797, 16.493], [4.024, 5.272, 14.665], [6.44, 8.354, 18.213], [3.184, 9.524, 15.892], [8.485, 9.837, 13.849], [4.03, 4.297, 11.584]]}, "structure_after_r2SCAN": {"cell_angstrom": [10.5, 10.5, 29.0], "elements": "O O O O O Si Si O O O O O O O Si O O Si O O O Si Si Si Si O O Si O O O Si O Si O O O O O O O Si O O O Si O Si O O Si Si O O Si O Si O O Si Si O O O Si O Si O O Si O Si Hf Hf Hf Hf Hf O O O O Hf O O Hf O Hf Hf Hf O O O O Hf O Hf O O O O O O O O O O O O O O O Hf Hf O Hf O Hf O O O Hf O Hf O O O O Hf O Hf O Hf Hf Hf O O O O O O O O O Hf O O Zr Ga O Zr O Zr O O Ga Ga O O Zr O Ga O O O O O", "tags": "1110111100111110000111101000101100000110110110000100000100101100011000012121212121222121221112221112222122112112122122121111221111112122122122111111111111111111111111", "positions_angstrom": [[2.426, 0.597, 17.128], [6.533, 0.409, 13.228], [1.995, 4.561, 10.091], [6.349, 4.383, 5.789], [6.798, 9.09, 9.142], [7.701, 0.082, 14.27], [2.505, 3.989, 11.505], [7.304, 8.163, 11.54], [3.03, 7.819, 6.141], [0.044, 4.913, 8.519], [10.43, 0.46, 9.712], [6.424, 5.307, 11.725], [8.014, 0.395, 10.675], [5.954, 7.01, 15.264], [5.242, 1.37, 13.067], [4.617, 9.996, 6.309], [5.6, 1.878, 5.795], [1.66, 4.864, 8.576], [2.139, 3.711, 7.543], [10.835, 8.842, 12.354], [8.822, 6.233, 11.456], [5.617, 3.902, 11.511], [2.492, 9.0, 9.477], [7.954, 4.515, 6.053], [7.297, 6.464, 11.006], [3.749, 8.804, 8.49], [10.024, 2.492, 7.475], [2.183, 3.877, 5.922], [6.069, 3.066, 10.173], [4.959, 3.397, 7.868], [2.54, 7.95, 10.7], [8.338, 2.942, 15.073], [3.728, 3.622, 5.492], [8.817, 10.15, 6.189], [9.662, 0.844, 5.457], [1.021, 2.878, 5.327], [1.15, 9.013, 8.488], [5.761, 2.863, 12.734], [6.707, 6.535, 9.498], [2.187, 6.271, 7.98], [1.812, 4.718, 12.756], [3.179, 1.226, 10.878], [5.723, 0.973, 8.268], [9.254, 8.663, 9.979], [2.479, -0.082, 10.279], [6.803, 7.678, 8.34], [1.872, 5.429, 5.514], [10.202, 9.527, 8.972], [5.679, 7.827, 7.171], [4.454, 0.783, 11.779], [5.149, 3.364, 6.24], [10.038, 2.383, 5.847], [9.385, 9.998, 7.69], [8.171, 4.303, 7.668], [5.798, 0.552, 6.686], [3.739, 2.0, 9.584], [9.48, 3.697, 8.416], [8.848, 3.365, 5.307], [10.01, 1.416, 12.052], [4.233, 8.568, 6.976], [7.788, 9.322, 10.387], [9.18, 2.841, 9.824], [7.244, 10.468, 6.306], [8.555, 5.945, 5.536], [9.135, 7.288, 6.256], [2.279, 2.368, 11.608], [5.193, 2.321, 9.016], [8.223, 7.359, 7.615], [0.26, 7.228, 6.433], [1.817, 6.752, 6.469], [8.934, 8.699, 5.454], [9.404, 1.371, 10.564], [1.551, 0.691, 23.064], [8.432, 2.399, 18.181], [4.145, 2.441, 21.98], [10.858, 7.793, 19.205], [9.394, 5.941, 21.956], [7.342, 0.971, 18.974], [3.029, 4.19, 21.684], [9.636, 4.303, 17.982], [8.274, 4.192, 21.672], [2.779, 0.368, 15.128], [5.516, 2.445, 23.453], [7.958, 9.435, 23.49], [6.81, 0.69, 23.076], [1.731, 9.553, 19.388], [4.146, 5.943, 21.977], [9.896, 5.658, 16.024], [9.392, 9.441, 21.955], [2.703, 2.439, 23.501], [1.653, 3.96, 17.298], [1.684, 2.355, 19.568], [5.066, -0.23, 17.604], [6.811, 4.191, 23.073], [10.76, 2.441, 23.431], [1.555, 4.188, 23.066], [4.796, 4.854, 17.418], [9.838, 3.604, 15.408], [7.55, 2.514, 16.407], [5.556, 0.697, 21.494], [5.556, 7.691, 21.493], [7.959, 5.941, 23.487], [2.701, 5.941, 23.493], [4.287, 7.56, 17.745], [8.275, 7.69, 21.669], [10.803, 0.694, 21.475], [4.477, 9.391, 19.839], [7.237, 3.935, 18.7], [10.803, 7.695, 21.476], [9.74, 9.394, 19.735], [6.695, 5.995, 19.807], [6.812, 7.688, 23.071], [8.188, 5.891, 18.463], [7.959, 2.442, 23.489], [1.555, 7.692, 23.064], [1.628, 5.84, 19.162], [4.144, 9.444, 21.976], [5.515, 9.444, 23.448], [9.84, 7.004, 17.557], [2.7, 9.442, 23.497], [3.145, 9.423, 17.95], [9.613, 6.113, 19.893], [5.513, 0.692, 19.333], [9.632, 2.42, 19.886], [10.762, 5.942, 23.431], [5.515, 5.943, 23.453], [1.17, 1.637, 14.828], [5.469, 7.521, 19.406], [0.933, 9.516, 15.127], [5.43, 4.321, 19.34], [4.188, 5.92, 19.804], [0.634, 4.028, 19.335], [9.392, 2.442, 21.956], [11.08, 0.752, 19.358], [3.027, 0.693, 21.681], [10.803, 4.189, 21.478], [2.228, -0.121, 13.09], [3.03, 7.695, 21.683], [5.553, 4.196, 21.493], [10.256, 1.53, 17.55], [10.759, 9.447, 23.43], [8.274, 0.69, 21.678], [9.732, 6.718, 14.382], [10.686, 0.241, 13.528], [4.664, 2.459, 19.691], [2.584, 7.474, 13.695], [2.825, 5.826, 17.578], [2.194, 8.65, 12.336], [1.822, 7.848, 17.486], [5.834, 8.602, 16.402], [7.936, 5.58, 16.457], [5.971, 5.059, 15.512], [7.396, 4.032, 14.374], [1.734, 6.082, 15.684], [2.718, 5.642, 14.001], [1.905, 8.015, 15.44], [7.109, 9.889, 15.574], [8.678, 1.425, 14.437], [9.311, 7.705, 12.771], [4.372, 1.322, 14.42], [0.757, 2.581, 16.364], [4.243, 4.929, 14.622], [6.901, 7.83, 18.008], [3.581, 9.053, 15.766], [8.817, 9.6, 13.597], [4.082, 4.349, 11.467]]}, "run_times": ["melt and quench of 2 cells with the learned potential PET-MAD, 64 runs (166 atoms): 2,154 to 4,766 s each on 4 vCPUs (AMD EPYC, Intel Xeon).", "r²SCAN relaxation, 128 runs (166 atoms): 99 to 749 s each on 16 vCPUs (AMD EPYC, Intel Xeon).", "HSE06 single point, 4 runs (166 atoms): 464 to 892 s each on 16 vCPUs (AMD EPYC, Intel Xeon)."]}